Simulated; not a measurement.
{"formula": "Ag2NpBr5", "space_group": "P1", "property": "band gap", "method": {"name": "HSE06, without phonons or spin–orbit coupling", "program": "dft", "known_error": "We have no test on such magnets, and in our tests on four magnetic dioxides of actinides HSE06 missed the measured gap by 0.3 eV on average."}, "notes": ["The least direct gap is taken within one spin.", "Spin–orbit coupling, which is left out, splits a partly filled f shell, and may change this gap markedly.", "Coordinates of k are in the reciprocal axes of the conventional cell.", "The remaining notes are on the crystal's structure and ground state.", "A partly filled 5f shell has several states in r²SCAN, and a calculation can end in one that is up to 0.1 eV per atom above the lowest, with another gap and another ranking of the magnetic orders.", "The ground state's moments on neptunium are the spins alone, without the orbital moments that spin–orbit coupling brings. The real moments on neptunium, and their order, may be quite different, or they may vanish.", "r²SCAN puts the filled 5f levels of neptunium too high and the empty ones too low, so the real gap may be much wider than r²SCAN's, as it was by 1.5 to 2 eV in our tests of three dioxides.", "r²SCAN+rVV10 can choose the wrong magnetic order, or give one to a crystal that really has none."], "caution": "The crystal's structure or ground state is in some doubt; see the notes after the results.", "values": {"band_gap_eV": 3.04, "gap_type": "indirect", "valence_top_at": "zone-boundary point k = (0, 0, 0.5)", "conduction_bottom_at": "Γ", "least_direct_gap_eV": 3.09, "least_direct_gap_at": "Γ", "band_gap_with_spin_orbit_eV": null}, "structure": {"cell": {"a": 5.859, "b": 6.93, "c": 7.029, "alpha": 81.4, "beta": 64.98, "gamma": 65.98}, "sites": [["Ag", "1a", 0, 0, 0], ["Ag", "1a", -0.2054, 0.6064, 0.7705], ["Np", "1a", 0.6149, 1.1982, 0.554], ["Br", "1a", 0.1162, 0.1874, 0.5633], ["Br", "1a", 0.5122, 0.0059, 0.9652], ["Br", "1a", 0.7106, 0.4039, 0.1623], ["Br", "1a", 0.3002, 0.6058, 0.7697], ["Br", "1a", 0.9208, 0.7822, 0.3702]], "relaxed_in": "r²SCAN+rVV10", "starting_structure": "a calculated one from the Alexandria database"}, "ground_state": {"method": "r²SCAN+rVV10", "program": "dft", "energy_above_hull_meV_per_atom": 84, "band_gap_eV": 1.73, "band_gap_with_spin_orbit_eV": 1.6, "magnetic_order": "ferromagnetic", "kind_of_order_is_decided_in_this_method": false}, "notes_on_the_results": {"notes": ["Both edges belong to the majority spin.", "HSE06 with spin–orbit coupling isn't set up here for magnets. The change that the coupling makes in r²SCAN+rVV10 would leave a gap of 2.90 eV, but what it does to this partly filled shell there needn't hold in HSE06.", "The remaining notes are on the crystal's structure and ground state.", "The crystal's relaxation moved far from the starting structure.", "The magnetic order is undecided, since the lowest states are too close to rank with confidence."]}, "run_times": {"this_property": ["HSE06 single point with band energies, 2 runs (8 atoms, 36 k-points, bands at 9 k-points, spin-polarised): 5.4 to 7.1 min each on 16 vCPUs (Intel Xeon).", "PBEsol+U single point, 2 runs (8 atoms, 12 k-points, spin-polarised): 4 to 55 s each on 4 vCPUs (AMD EPYC).", "PBEsol+U search for the lowest filling of the orbitals (8 atoms, 12 k-points, spin-polarised, light settings): 40 s on 4 vCPUs (AMD EPYC).", "Together these used 3.4 vCPU-hours."]}}